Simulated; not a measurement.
{"series": "Scattering at Ir(110), with roughness on the atoms' scale", "what_changes": "the roughness", "about": "These values are gathered from the members' own records, and the series may have further members that aren't given here. A pair of members is compared in the methods that have both. The methods disagree on it if two put it in opposite orders, each by more than any stated margin, and it's otherwise too close to tell if one is within that margin. Signs are counted likewise. A percentage is null where the mean size is within the margin. Agreement between methods doesn't show that they're right.", "quantities": [{"quantity": "drift_lost", "methods_and_checks": ["Plane-wave PAW DFT in the DFT code gave the probabilities with which the face reflects each Bloch state at the Fermi level of a half-infinite crystal into each other one. Boltzmann's equation then gave what that costs a current along the face, with the crystal's own band velocities and one mean free path for all states. Nothing is fitted. Structures were relaxed in r²SCAN (with rVV10 under a sheet), in cells about 1 nm wide, but for steps and ordered layers. A learned potential first relaxed any defects and roughness, and annealed or melted any cover that was laid at random, which may have ordered. All methods share those structures. Faces and their endings were chosen by their geometry, and not by their energies. drift_lost is 0 for a face that keeps every electron's velocity along it, and 1 for a diffuse one, and it passes 1 where electrons are turned back. One minus it is the specularity that gives a thick film the same resistivity under Fuchs' boundary condition on this crystal's own Fermi surface. That isn't the one that the free-electron formula would fit, nor the share that keeps its wavevector. The added resistivity times the thickness is for one such face on a film that is much thicker than the mean free path, and doesn't depend on that path. Both are means over the current's directions in the face, unless one is named. A point defect's cross-section is the rise in drift_lost over the flat bare face's, times the area for each defect. The atoms are frozen. Left out are roughness on scales beyond the cell, any conduction by surface states or by a covering layer itself, collisions while an electron lingers at the face, and a thin film's own quantised bands. This method missed its lab check. The main method differed from 14 measured rises in resistivity of thin single-crystal films, of 6 elemental metals, by a factor of 1.8 on average (all too low), with a guessed roughness or cover and the other face diffuse. In the one magnet it was over fourfold too low. It differed from 12 measured effects of covering or roughening a face by a factor of 2.0 on average, and on differences between one metal's covers did hardly better than predicting none. Nearly all of those measurements are from one laboratory. No compound has a firm check. Earlier calculations of scattering at faces missed too. For adsorbates in eight small cells, a cutoff of 570 eV, a thicker slab and a denser self-consistent mesh each moved drift_lost by at most 1.5%, four times the summed k-points by at most 3% (but one bare face's by 7%), and a deeper and finer relaxation by at most 6%. Cells 1.5 times as wide moved it by at most 3% for four rough faces and by +13% for an oxidised one, and raised four lone adsorbates' cross-sections by 0 to 23%. A smearing of 0.2 eV can itself change a face's reflections. Quantum wave packets, in tight-binding models fitted to DFT, were run on wide unrelaxed films 4 to 10 nm thick, with a lifetime of 15 fs. Their rise over the bulk's resistivity was the following multiple of this model's for the same finite film: 1.07 to 1.4 for rough Cu(111) and Cu(100), 1.4 to 1.6 for rough Rh(111), 1.6 to 2.4 for rough Mo(100), 0.8 to 0.9 for flat Cu(111), 1.2 to 1.3 for flat Rh(111), and 1.6 to 1.9 for flat Mo(100). On flat Cu(100) they gave a rise of 2 to 4%, where this model gives under 0.5%."], "members": [{"member": "flat and bare", "r²SCAN": 0.477, "PBEsol": 0.488, "LAK": 0.484, "PBEsol+SOC": 0.436}, {"member": "half of a further layer, on random sites", "note": "A whole layer of the conductor is 1.36 Å thick.", "r²SCAN": 0.802, "PBEsol": 0.802, "LAK": 0.823, "PBEsol+SOC": 0.787}, {"member": "half of a further layer, as a strip between two straight steps", "note": "A whole layer of the conductor is 1.36 Å thick. Its steps are about 15.4 Å apart.", "r²SCAN": 0.677, "PBEsol": 0.678, "LAK": 0.679, "PBEsol+SOC": 0.663}], "agreement": {"margin": 0.02, "all methods": {"on_each_member's_sign": {"agree": 3, "disagree": 0}, "on_each_pair's_order": {"agree": 3, "disagree": 0}}, "PBEsol against r²SCAN": {"on_each_member's_sign": {"agree": 3, "disagree": 0}, "on_each_pair's_order": {"agree": 3, "disagree": 0}, "mean_difference": 0.004, "mean_absolute_difference_as_percent_of_the_mean_size": 0.6, "mean_absolute_difference_in_changes_between_members_as_percent_of_their_mean_size": 3.4}, "LAK against r²SCAN": {"on_each_member's_sign": {"agree": 3, "disagree": 0}, "on_each_pair's_order": {"agree": 3, "disagree": 0}, "mean_difference": 0.01, "mean_absolute_difference_as_percent_of_the_mean_size": 1.5, "mean_absolute_difference_in_changes_between_members_as_percent_of_their_mean_size": 5.8}, "PBEsol+SOC against r²SCAN": {"on_each_member's_sign": {"agree": 3, "disagree": 0}, "on_each_pair's_order": {"agree": 3, "disagree": 0}, "mean_difference": -0.0233, "mean_absolute_difference_as_percent_of_the_mean_size": 3.6, "mean_absolute_difference_in_changes_between_members_as_percent_of_their_mean_size": 8.3}}}]}